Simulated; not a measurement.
{"formula": "ZrIrPt2", "space_group": "P4/mmm", "property": "electric field gradients and quadrupole couplings", "method": {"name": "r²SCAN", "program": "dft", "known_error": "These runs use's own PAW data, which differ from the ground state's."}, "notes": ["The gradients are for atoms at rest. Vzz is the tensor's principal value of largest size. A coupling is the size of eQVzz/h, for the isotope's tabulated quadrupole moment Q (Stone, IAEA, INDC(NDS)-0833, 2021).", "Spin–orbit coupling is left out, which can move the gradients at and beside Ir and Pt. In our tests it moved some heavy elements' by next to nothing, and Bi's in Bi₂Se₃ by over half.", "We haven't compared a gradient at Pt with measurement, so the known error doesn't cover it."], "caution": "Some of these results are doubtful; see the notes after them.", "values": {"sites": {"Zr": {"Vzz_1e21_V_per_m2": 1.23, "asymmetry": 0.0, "isotope": "91Zr", "quadrupole_coupling_size_MHz": 5.25, "highest_NQR_line_MHz": 1.57}, "Ir": {"Vzz_1e21_V_per_m2": -5.57, "asymmetry": 0.0, "Vzz_axis": "along c", "isotope": "191Ir", "quadrupole_coupling_size_MHz": 110, "highest_NQR_line_MHz": 55.0}, "Pt": {"Vzz_1e21_V_per_m2": 4.94, "asymmetry": 0.81}}}, "structure": {"cell": {"a": 3.966, "c": 4.054}, "sites": [["Zr", "1a", 0, 0, 0], ["Ir", "1c", 0.5, 0.5, 0], ["Pt", "2e", 0, 0.5, 0.5]], "relaxed_in": "r²SCAN", "starting_structure": "a calculated one from the Alexandria database"}, "ground_state": {"method": "r²SCAN", "program": "dft", "energy_above_hull_meV_per_atom": 29, "magnetic_order": "none"}, "notes_on_the_results": {"notes": ["By Löwdin's projections in the DFT code, Ir's d orbitals hold 8.05 electrons, and dxy + dx²−y² − (dxz + dyz)/2 − dz² is +0.08, with z along the axis of Vzz. These counts move charge from anions to cations, so they compare only between sites with like neighbours, and to about 0.03 electron. A positive imbalance makes Vzz more positive, but uneven p orbitals, which aren't counted, often outweigh it.", "The gradient at Pt is what is left of large parts that cancel.", "The gradient at Ir is less sure than the known error says.", "At Zr and Pt, a coarser mesh of k-points may change the gradient by up to a quarter, or by 0.04 × 10²¹ V/m² where it is small.", "Where the asymmetry is near 1, Vzz's sign and axis say little."]}, "run_times": {"this_property": ["r²SCAN single point with electric field gradients (4 atoms, 15,200 k-points): 69 s on 4 vCPUs (Intel Xeon).", "r²SCAN single point with electric field gradients on a coarser k-mesh as a check (4 atoms, 6,300 k-points): 67 s on 4 vCPUs (Intel Xeon).", "r²SCAN single point (4 atoms, 3,168 k-points): 16 s on 4 vCPUs (AMD EPYC).", "Together these used 10 vCPU-minutes."]}}